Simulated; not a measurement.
{"formula": "TlSrMnCl5", "space_group": "C2/c", "property": "relaxed structure and formation energy", "method": {"name": "r²SCAN+U+rVV10 (U = 1.7 eV on Mn)", "program": "our DFT code", "known_error": "On oxides and halides with a U in our tests, it missed measured formation enthalpies by 0.03 eV per atom and volumes by 2% on average. Its competing phases and elements may have used any of our builds. Put on one zero, their energies agreed within 0.13 meV per atom in nine of ten, but about one magnetic run in fifty ended in another state."}, "notes": ["A learned potential took the relaxation's first steps, and DFT finished it. No distortion of lower symmetry was looked for, except any that an order of spins or orbitals brings, so the crystal may be unstable against one.", "The values with spin–orbit coupling rest on a further run, with no atom moved and the spins started along c. All the others leave it out. In our tests on six compounds, our DFT code and VASP differed by 0.01 eV per atom on average in the coupling's effect on the formation energy.", "The hull is built from a list of measured and predicted phases of these elements, in the same method. Most of those were relaxed by a learned potential and then loosely by DFT, which in a few left the potential's cell as it was.", "The energies of the metals with a U, and of O₂, F₂ and Cl₂, each have a shift that is fitted to measured formation enthalpies.", "A label such as Cl1 counts that element's sites, in the structure's order.", "Our list of phases has no other structure of this formula, so none was compared.", "In our tests on five chlorides and bromides, the gap in r²SCAN with a U was up to 1.5 eV too narrow.", "With spin–orbit coupling a gap in r²SCAN+U+rVV10 is usually too narrow, so it needn't be nearer the real one than the gap without.", "r²SCAN+U+rVV10 can choose the wrong magnetic order, or give one to a crystal that really has none."], "caution": "Some of these results are doubtful; see the notes after them.", "structure": {"cell": {"a": 8.912, "b": 12.336, "c": 9.767, "beta": 111.52}, "sites": [["Tl", "4e", 0, 0.3513, 0.25], ["Sr", "4a", 0, 0, 0], ["Mn", "4e", 0, 0.6799, 0.25], ["Cl", "4e", 0, 0.1075, 0.25], ["Cl", "8f", 0.1306, 0.2076, 0.631], ["Cl", "8f", 0.1705, 0.4289, 0.9474]], "relaxed_in": "r²SCAN+U+rVV10 (U = 1.7 eV on Mn)", "before_relaxation": {"source": "a calculated one from the Alexandria database", "space_group": "C2/c", "cell": {"a": 9.225, "b": 12.468, "c": 10.279, "beta": 113.2}, "sites": [["Tl", "4e", 0, 0.3416, 0.25], ["Sr", "4a", 0, 0, 0], ["Mn", "4e", 0, 0.6813, 0.25], ["Cl", "4e", 0, 0.0959, 0.25], ["Cl", "8f", 0.1209, 0.2084, 0.6337], ["Cl", "8f", 0.1702, 0.4338, 0.9278]]}}, "values": {"formation_energy_eV_per_atom": -1.898, "energy_above_hull_meV_per_atom": 99, "band_gap_eV": 4.66, "gap_is_direct": false, "least_direct_gap_eV": 4.69, "density_g_per_cm3": 3.49, "volume_Å3_per_atom": 31.22, "magnetic_order": "antiferromagnetic", "kind_of_order_is_decided_in_this_method": false, "net_moment_μB_per_formula_unit": 0.0, "formation_energy_with_spin_orbit_eV_per_atom": -1.874, "band_gap_with_spin_orbit_eV": 4.34, "dimensions_of_bonding": 3, "is_polar": false, "nearest_neighbours_Å": {"Mn–Cl": 2.37, "Sr–Cl": 2.78, "Tl–Cl": 3.01}, "neighbours": {"Tl": "5 Cl (1 at 3.01, 2 at 3.15 and 2 at 3.35 Å) [4 more Cl at 3.89 to 3.91 Å]", "Sr": "6 Cl (2 at 2.78, 2 at 2.91 and 2 at 2.92 Å) [SrCl₆ octahedron, angles 81 to 99°]", "Mn": "4 Cl (2 at 2.37 and 2 at 2.38 Å) [MnCl₄ tetrahedron, angles 102 to 116°]", "Cl1": "2 Sr at 2.78 Å and 1 Tl at 3.01 Å", "Cl2": "1 Mn at 2.37 Å, 1 Sr at 2.91 Å and 1 Tl at 3.15 Å", "Cl3": "1 Mn at 2.38 Å, 1 Sr at 2.92 Å and 1 Tl at 3.35 Å"}, "lowest_mixture_of_other_formulas": [{"formula": "TlMnCl3", "space_group": "Pnma", "share_of_atoms": 0.625, "formation_energy_eV_per_atom": -1.48, "structure_is_from": "the Materials Project"}, {"formula": "SrCl2", "space_group": "Pnma", "share_of_atoms": 0.375, "formation_energy_eV_per_atom": -2.857, "structure_is_by_analogy": true}], "energy_above_that_mixture_meV_per_atom": 99}, "notes_on_the_results": {"notes": ["The lowest orders that were compared lie within 1 meV per magnetic atom of each other, so in this method the crystal would order only below about 10 K, if at all, unless other pairs of spins couple more strongly.", "Through its 5 Cl, Tl shares edges with 2 Sr and 1 Mn, and corners with 2 Sr and 2 Mn. Through its 6 Cl, Sr shares edges with 2 Tl, and corners with 2 Tl, 2 Sr (Sr–Cl–Sr 123°) and 4 Mn. Through its 4 Cl, Mn shares an edge with 1 Tl, and corners with 2 Tl and 4 Sr.", "The formation energy is relative to hcp Tl, fcc Sr (ferromagnetic in r²SCAN+rVV10, unlike the real metal; the moments lower that metal by about 8 meV per Sr atom), Mn's fitted energy and Cl₂'s fitted energy.", "The SrCl₂ in the mixture lies 9 meV per atom below a measured form, which is in space group Fm-3m (COD 1541509).", "The magnetic order is undecided, since the lowest states are too close to rank with confidence.", "The gap depends on the order: in r²SCAN+U+rVV10 and on the same k-points, another state, with a net moment of 5.0 μB per formula unit, has a gap that is 0.05 eV narrower.", "Occupations of the d shells' natural orbitals, out of 1 for each spin, with U = 1.7 eV on Mn: Mn, majority 1.00 × 3, 0.99 × 2 and minority 0.08, 0.07, 0.06, 0.04, 0.03.", "The band gap is indirect, from a point near k = (0.52, 0.02, 0.2) to a point near k = (0.32, 0.06, −0.37). At their nearest, the two edges' k-points lie 0.27 Å⁻¹ apart. The least direct gap lies at a point near k = (0.4, 0, −0.4). Here k is in the reciprocal axes of the conventional cell."]}, "run_times": {"relaxation_and_ground_state": ["The learned potential PET-OMat, first guess at the structure, which DFT may not use (16 atoms): 14 s on 4 vCPUs (AMD EPYC).", "Our DFT code, r²SCAN+U+rVV10 single point, 13 runs (spin-polarised): from 11 s (16 atoms, 3×3×3 k-mesh, light settings) to 23 s (32 atoms, 12 k-points, light settings) on 16 vCPUs (Intel Xeon), summing to 3.4 min.", "Our DFT code, r²SCAN+U+rVV10 relaxation, 3 runs (16 atoms, spin-polarised): from 31 s to 68 s (both of those: 84 k-points, 2 steps) on 16 vCPUs (Intel Xeon), summing to 2.2 min.", "Our DFT code, r²SCAN+U+rVV10 single point with band energies, 4 runs (16 atoms, spin-polarised): from 21 s (16 k-points, bands at 14 k-points) to 71 s (84 k-points, bands at 57 k-points) on 16 vCPUs (Intel Xeon), summing to 3.5 min.", "Our DFT code, r²SCAN+U+rVV10+SOC single point with band energies, 2 runs (16 atoms, 16 k-points): 51 s (bands at 14 k-points) and 59 s (with a search for the band edges over many further k-points) on 16 vCPUs (Intel Xeon).", "Together these used 2.9 vCPU-hours."]}}